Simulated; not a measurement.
{"formula": "BaAg2MgV2O8", "space_group": "P-3", "property": "Seebeck coefficient against doping and temperature", "of": {"carriers": "holes"}, "method": {"name": "Boltzmann equation at a constant relaxation time, on r²SCAN's bands with spin–orbit coupling", "program": "The DFT code and BoltzTraP2 26.3.1"}, "notes": ["BoltzTraP2 interpolated the bands from 222 k-points that symmetry leaves distinct, and misses further points near the edges by about 1 meV.", "Each mass is that of one parabolic band with as many holes and the same conductivity or Seebeck coefficient.", "While one sign of carrier conducts, the coefficient depends on how the relaxation time changes with energy, and not on its length. The second set of values has scattering in proportion to the density of states, which in doped crystals missed measurements by more, nearly always falling short, and sometimes had the wrong sign.", "Doping only moves the Fermi level in the static crystal's bands, which is crude at 10²¹ per cm³. Phonon drag and polarons are left out, and whether the crystal can be so doped or so heated isn't calculated.", "The remaining notes are on the crystal's structure and ground state.", "r²SCAN puts Cu's and Ag's filled d levels too high, so such a compound's gap is typically 0.8 to 1.5 eV too narrow, and can close."], "caution": "Some of these results are doubtful; see the notes after them.", "values": {"net_doping_per_cm3": [1e+18, 1e+19, 1e+20, 1e+21], "seebeck_coefficient_microvolt_per_K": {"300 K": [804, 606, 407, 208], "600 K": [847, 648, 450, 250], "900 K": [866, 668, 470, 270]}, "seebeck_coefficient_with_scattering_by_density_of_states_microvolt_per_K": {"300 K": [789, 591, 393, 199], "600 K": [861, 662, 464, 267], "900 K": [888, 689, 491, 292]}, "seebeck_coefficient_by_axis_microvolt_per_K": {"a": {"300 K": [803, 605, 406, 207], "600 K": [846, 647, 449, 249], "900 K": [865, 667, 468, 268]}, "c": {"300 K": [847, 648, 451, 257], "600 K": [894, 695, 497, 297], "900 K": [906, 708, 510, 309]}}, "conductivity_over_relaxation_time_1e18_per_ohm_m_s": {"300 K": [0.0072, 0.072, 0.72, 6.9], "600 K": [0.0056, 0.056, 0.56, 5.4], "900 K": [0.0046, 0.046, 0.46, 4.5]}, "conductivity_over_relaxation_time_by_axis_1e18_per_ohm_m_s": {"a": {"300 K": [0.011, 0.11, 1.1, 10], "600 K": [0.0082, 0.082, 0.82, 7.9], "900 K": [0.0067, 0.067, 0.67, 6.5]}, "c": {"300 K": [0.00038, 0.0038, 0.038, 0.38], "600 K": [0.00043, 0.0043, 0.043, 0.44], "900 K": [0.00043, 0.0043, 0.043, 0.44]}}, "fermi_level_below_the_valence_band_top_eV": {"300 K": [-0.19, -0.13, -0.07, 0.0], "600 K": [-0.42, -0.3, -0.18, -0.06], "900 K": [-0.67, -0.49, -0.31, -0.12]}, "conductivity_mass_in_electron_masses": {"300 K": [3.9, 3.9, 3.9, 4.1], "600 K": [5.0, 5.0, 5.1, 5.2], "900 K": [6.1, 6.1, 6.1, 6.3]}, "seebeck_mass_in_electron_masses": {"300 K": [11, 11, 11, 10], "600 K": [7.7, 7.7, 7.7, 7.3], "900 K": [6.0, 6.0, 6.0, 5.7]}, "highest_power_factor_over_relaxation_time_1e10_W_per_m_K2_s": {"300 K": 30, "600 K": 34, "900 K": 32}, "doping_at_that_power_factor_per_cm3": {"300 K": 1e+21, "600 K": 1e+21, "900 K": 1e+21}, "seebeck_coefficient_at_that_power_factor_microvolt_per_K": {"300 K": 208, "600 K": 250, "900 K": 270}, "gap_of_these_bands_eV": 3.22}, "structure": {"cell": {"a": 5.509, "c": 7.215}, "sites": [["Ag", "2d", "1/3", "2/3", 0.3175], ["Ba", "1a", 0, 0, 0], ["Mg", "1b", 0, 0, 0.5], ["V", "2d", "1/3", "2/3", 0.7489], ["O", "2d", "1/3", "2/3", 0.9815], ["O", "6g", 0.0897, 0.3331, 0.6757]], "relaxed_in": "r²SCAN", "starting_structure": "a calculated one from the Materials Cloud three-dimensional crystals database, as copied in the data set Massive Atomic Diversity"}, "ground_state": {"method": "r²SCAN", "program": "dft", "energy_above_hull_meV_per_atom": 0, "magnetic_order": "none"}, "notes_on_the_results": {"notes": ["The bands have a gap of 3.22 eV, against a gap of 3.26 eV without spin–orbit coupling.", "Within 0.3 eV of their top, the valence bands have maxima at M (3 valleys, shared by 2 bands). Valleys with a barrier of under 15 meV between them count as one.", "The values without an axis are for grains of all orientations side by side. It can conduct under 5% as well along c as it does at best, so the coefficient there is of little use.", "The highest power factor is sought among the dopings of 10¹⁷ to 10²¹ per cm³ that give the coefficient the carriers' own sign, and leave the Fermi level within 0.5 eV of the gap. At 300, 600 and 900 K it is still rising at one of those limits."], "on_the_method": {"known_error": "In our only tests with gaps over 1 eV in r²SCAN, on three oxides and TiCoSb, whose gaps reach 2.2 eV, it fell short of all 14 measured coefficients, typically by a third."}}, "run_times": {"this_property": ["r²SCAN+SOC single point with band energies, 3 runs (14 atoms, 4×4×4 k-mesh): from 13 s (bands at 20 k-points) to 60 s (bands at 192 k-points) on 16 vCPUs (AMD EPYC), summing to 92 s.", "BoltzTraP2, band interpolation and Boltzmann transport (14 atoms, 15 bands, 222 irreducible k-points): 7 s on 4 vCPUs (Intel Xeon).", "BoltzTraP2, band interpolation and search for valleys (14 atoms, 15 bands, 222 irreducible k-points): 3 s on 4 vCPUs (Intel Xeon).", "Together these used 25 vCPU-minutes."]}}